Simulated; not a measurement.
{"formula": "CsBa2NpO5", "space_group": "Immm", "property": "magnetic ground state among collinear orders", "method": {"name": "r²SCAN", "program": "dft", "known_error": "On compounds of Ce, Yb and the actinides in our tests, it told rightly whether a magnet has a net moment or is an antiferromagnet in 29 of 41, and gave moments to 30 of 43 that have no magnetic order."}, "notes": ["The moments are spins alone, and a site's is that within a sphere whose radius is about 0.4 of its atom's shortest bond.", "A label such as O2 counts that element's sites, in the structure's order.", "The values with spin–orbit coupling rest on a further run, with no atom moved and the spins started along c. All the others leave it out. A small change in an actinide's spin doesn't show that the coupling matters little.", "A partly filled 5f shell has several states in r²SCAN, and a calculation can end in one that is up to 0.1 eV per atom above the lowest, with another gap and another ranking of the magnetic orders.", "The moments on neptunium are the spins alone, without the orbital moment, which opposes the spin and is usually as large or larger. The real moments on neptunium, and their order, may be quite different, or they may vanish.", "r²SCAN puts the filled 5f levels of neptunium too high and the empty ones too low, so the real gap may be much wider than r²SCAN's, as it was by 1.5 to 2 eV in our tests of three dioxides.", "With spin–orbit coupling a gap in r²SCAN is usually too narrow, so it needn't be nearer the real one than the gap without."], "caution": "Some of these results are doubtful; see the notes after them.", "structure": {"cell": {"a": 4.461, "b": 6.688, "c": 12.157}, "sites": [["Cs", "2a", 0, 0, 0], ["Ba", "4j", 0.5, 0, 0.2753], ["Np", "2c", 0.5, 0.5, 0], ["O", "2d", 0.5, 0, 0.5], ["O", "8l", 0, 0.21, 0.3689]], "relaxed_in": "r²SCAN", "starting_structure": "a calculated one from the Alexandria database"}, "values": {"magnetic_order": "antiferromagnetic", "kind_of_order_is_decided_in_this_method": true, "net_moment_μB_per_formula_unit": 0.0, "site_moments_μB": {"Np": [1.82, -1.82], "O2": [0.06, -0.06]}, "with_spin_orbit": {"sizes_of_spin_moments_μB": {"Np": 1.71}}, "without_it_on_the_same_k_points": {"sizes_of_spin_moments_μB": {"Np": 1.82}}}, "ground_state": {"method": "r²SCAN", "program": "dft", "energy_above_hull_meV_per_atom": 0}, "notes_on_the_results": {"notes": ["By their coarse meshes of k-points, the list's energies can be several meV off.", "Spins are opposed in half of the Np–Np pairs at 4.46 Å. The pairs that O bridges at over 140° are Np–O–Np at 4.46 Å (180°), half opposed.", "This is the lowest state found from ten collinear starts. The list's distances and energies, per Np, are from rougher runs with fewer k-points, on the structure relaxed from parallel spins. With the full k-points, and relaxed only where that promised a gain, this state lies 2.3 meV per Np below parallel spins. Relaxing this order promised next to no gain, so its structure is the one to which the parallel start relaxed. The list leaves out further states, from −0.1 up.", "The ground state's band edges weren't searched for again with spin–orbit coupling, so its gap with that may be too wide."]}}